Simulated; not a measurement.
{"series": "A surface atom takes its neighbour's end group and leaves with two (the surface: Si(100)-(2×1), with one X on each dimer atom; the site: 1; the atom's end groups: X; the atom's bonds to the solid: 3; the atom's replaced neighbours: 2 Ge; the group that moves: X)", "what_changes": "the halogen X", "about": "These values are gathered from the members' own records, and the series may have further members that aren't given here. A pair of members is compared in the methods that have both. The methods disagree on it if two put it in opposite orders, each by more than any stated margin, and it's otherwise too close to tell if one is within that margin. Signs are counted likewise. A percentage is null where the mean size is within the margin. Agreement between methods doesn't show that they're right.", "quantities": [{"quantity": "the largest rise on the whole way from the reactants to the products, any desorption included, in eV", "methods_and_checks": ["Plane-wave PAW DFT on slabs in the DFT code, with no zero-point terms. A learned potential proposed the structures, r²SCAN+rVV10 converged them, and any other method is a single point on those. Against seven measured activation energies of eliminations from silanes, halodisilanes and germanes in the gas, r²SCAN+rVV10 with zero-point terms was off by 0.18 eV on average (8%), and missed our mark on the changes between like reactions (0.28 eV off, or about 100% of their mean size). On those molecules ωB97M-V (7%) and CCSD(T) (5%) met our marks. Taking SiF₂, SiCl₂, GeCl₂ or GeBr₂ out of a whole dimer on a perfect (100) terrace needed about twice the energy that their measured desorption temperatures imply (2.1 eV or 93% more, for an assumed prefactor of 10¹⁴ per second), which missed our mark, so a real face probably loses them by another route. RPBE has no dispersion term, so can put a state that dispersion binds, as it does a large adsorbed molecule, far too high. The methods' agreement is therefore also counted without it."], "members": [{"member": "F", "note": "Its own record lists a doubt.", "r²SCAN+rVV10": 4.57, "HSE06-D3(BJ)": 4.61, "rev-vdW-DF2": 3.7, "RPBE": 3.68}, {"member": "Cl", "note": "Its own record lists a doubt.", "r²SCAN+rVV10": 5.24, "HSE06-D3(BJ)": 5.46, "rev-vdW-DF2": 4.4, "RPBE": 4.01}], "agreement": {"margin": 0.03, "all methods but RPBE": {"on_each_member's_sign": {"agree": 2, "disagree": 0}, "on_each_pair's_order": {"agree": 1, "disagree": 0}}, "all methods": {"on_each_member's_sign": {"agree": 2, "disagree": 0}, "on_each_pair's_order": {"agree": 1, "disagree": 0}}, "HSE06-D3(BJ) against r²SCAN+rVV10": {"on_each_member's_sign": {"agree": 2, "disagree": 0}, "on_each_pair's_order": {"agree": 1, "disagree": 0}, "mean_difference": 0.13, "mean_absolute_difference_as_percent_of_the_mean_size": 2.7, "mean_absolute_difference_in_changes_between_members_as_percent_of_their_mean_size": 26.9}, "rev-vdW-DF2 against r²SCAN+rVV10": {"on_each_member's_sign": {"agree": 2, "disagree": 0}, "on_each_pair's_order": {"agree": 1, "disagree": 0}, "mean_difference": -0.855, "mean_absolute_difference_as_percent_of_the_mean_size": 17.4, "mean_absolute_difference_in_changes_between_members_as_percent_of_their_mean_size": 4.5}, "RPBE against r²SCAN+rVV10": {"on_each_member's_sign": {"agree": 2, "disagree": 0}, "on_each_pair's_order": {"agree": 1, "disagree": 0}, "mean_difference": -1.06, "mean_absolute_difference_as_percent_of_the_mean_size": 21.6, "mean_absolute_difference_in_changes_between_members_as_percent_of_their_mean_size": 50.7}}}, {"quantity": "the reaction energy, in eV", "methods_and_checks": ["Plane-wave PAW DFT on slabs in the DFT code, with no zero-point terms. A learned potential proposed the structures, r²SCAN+rVV10 converged them, and any other method is a single point on those. Against seven measured activation energies of eliminations from silanes, halodisilanes and germanes in the gas, r²SCAN+rVV10 with zero-point terms was off by 0.18 eV on average (8%), and missed our mark on the changes between like reactions (0.28 eV off, or about 100% of their mean size). On those molecules ωB97M-V (7%) and CCSD(T) (5%) met our marks. Taking SiF₂, SiCl₂, GeCl₂ or GeBr₂ out of a whole dimer on a perfect (100) terrace needed about twice the energy that their measured desorption temperatures imply (2.1 eV or 93% more, for an assumed prefactor of 10¹⁴ per second), which missed our mark, so a real face probably loses them by another route. RPBE has no dispersion term, so can put a state that dispersion binds, as it does a large adsorbed molecule, far too high. The methods' agreement is therefore also counted without it."], "members": [{"member": "F", "note": "Its own record lists a doubt.", "r²SCAN+rVV10": 4.57, "HSE06-D3(BJ)": 4.61, "rev-vdW-DF2": 3.7, "RPBE": 3.26}, {"member": "Cl", "note": "Its own record lists a doubt.", "r²SCAN+rVV10": 5.24, "HSE06-D3(BJ)": 5.46, "rev-vdW-DF2": 4.4, "RPBE": 3.54}], "agreement": {"margin": 0.03, "all methods but RPBE": {"on_each_member's_sign": {"agree": 2, "disagree": 0}, "on_each_pair's_order": {"agree": 1, "disagree": 0}}, "all methods": {"on_each_member's_sign": {"agree": 2, "disagree": 0}, "on_each_pair's_order": {"agree": 1, "disagree": 0}}, "HSE06-D3(BJ) against r²SCAN+rVV10": {"on_each_member's_sign": {"agree": 2, "disagree": 0}, "on_each_pair's_order": {"agree": 1, "disagree": 0}, "mean_difference": 0.13, "mean_absolute_difference_as_percent_of_the_mean_size": 2.7, "mean_absolute_difference_in_changes_between_members_as_percent_of_their_mean_size": 26.9}, "rev-vdW-DF2 against r²SCAN+rVV10": {"on_each_member's_sign": {"agree": 2, "disagree": 0}, "on_each_pair's_order": {"agree": 1, "disagree": 0}, "mean_difference": -0.855, "mean_absolute_difference_as_percent_of_the_mean_size": 17.4, "mean_absolute_difference_in_changes_between_members_as_percent_of_their_mean_size": 4.5}, "RPBE against r²SCAN+rVV10": {"on_each_member's_sign": {"agree": 2, "disagree": 0}, "on_each_pair's_order": {"agree": 1, "disagree": 0}, "mean_difference": -1.51, "mean_absolute_difference_as_percent_of_the_mean_size": 30.7, "mean_absolute_difference_in_changes_between_members_as_percent_of_their_mean_size": 58.2}}}]}